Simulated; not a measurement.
{"formula": "C26H30Co2N16O6", "space_group": "P-1", "property": "electric field gradients and quadrupole couplings", "method": {"name": "r²SCAN+rVV10", "program": "dft", "known_error": "In our tests on 74 crystals, none a known magnet or with a U, 83 quadrupole couplings lay typically 10% from the measured ones, but small ones can be far off, and in four salts with nearly degenerate d orbitals Fe's Mössbauer splittings were mostly 1.6 to 3 times too large."}, "notes": ["The gradients are for atoms at rest. Vzz is the tensor's principal value of largest size. A coupling is the size of eQVzz/h, for the isotope's tabulated quadrupole moment Q (Stone, IAEA, INDC(NDS)-0833, 2021). A site's number counts its element's sites in the structure's order.", "The gradients are those of the magnetic state, whose order, uneven filling of the orbitals or slight distortion can give a site a gradient or an asymmetry that the structure's symmetry forbids. Where it makes a site's atoms differ, the largest is given. An NQR line leaves out the hyperfine field of that order, which would split it.", "Our tests had no ²H, and no ¹⁴N in a molecule. Where water or a CH₃, NH₃ or NH₄ group turns, a measured coupling is an average, and can be far smaller.", "The remaining notes are on the crystal's structure and ground state.", "r²SCAN makes azides too stable beside N₂. So an azide can seem stable though the real one would release energy by giving off N₂.", "Without a U, the gap in r²SCAN+rVV10 of a compound with moments on an open d shell can be several times too narrow.", "r²SCAN+rVV10 can choose the wrong magnetic order, or give one to a crystal that really has none."], "caution": "Some of these results are doubtful; see the notes after them.", "structure": {"cell": {"a": 6.299, "b": 11.83, "c": 11.893, "alpha": 113.8, "beta": 92.69, "gamma": 106.19}, "sites": [["Co", "1a", 0, 0, 0], ["Co", "1d", 0.5, 0, 0], ["C", "2i", 0.007, 0.2378, 0.4498], ["C", "2i", 0.1819, 0.9971, 0.611], ["C", "2i", 0.2321, 0.8332, 0.42], ["C", "2i", 0.2211, 0.3079, 0.8228], ["C", "2i", 0.2774, 0.4055, 0.7839], ["C", "2i", 0.3347, 0.1774, 0.9238], ["C", "2i", 0.3406, 0.5382, 0.1356], ["C", "2i", 0.3634, 0.5405, 0.4395], ["C", "2i", 0.3884, 0.6371, 0.098], ["C", "2i", 0.3849, 0.5817, 0.5678], ["C", "2i", 0.39, 0.2852, 0.8824], ["C", "2i", 0.4526, 0.4102, 0.2315], ["C", "2i", 0.4788, 0.4585, 0.3709], ["O", "2i", 0.1353, 0.1383, 0.9382], ["O", "2i", 0.2075, 0.7216, 0.3406], ["O", "2i", 0.4946, 0.1383, 0.9394], ["N", "2i", 0.0907, 0.6568, 0.83], ["N", "2i", 0.1332, 0.8627, 0.5203], ["N", "2i", 0.1333, 0.7674, 0.8575], ["N", "2i", 0.1797, 0.881, 0.8839], ["N", "2i", 0.3045, 0.0781, 0.1305], ["N", "2i", 0.3311, 0.0758, 0.2303], ["N", "2i", 0.362, 0.0758, 0.3264], ["N", "2i", 0.506, 0.5187, 0.1934], ["H", "2i", -0.0055, 0.332, 0.5116], ["H", "2i", 0.0502, 0.7849, 0.6474], ["H", "2i", 0.0257, 0.0139, 0.6372], ["H", "2i", 0.0467, 0.2498, 0.8067], ["H", "2i", 0.1823, 0.2411, 0.4603], ["H", "2i", 0.1541, 0.427, 0.7365], ["H", "2i", 0.1726, 0.4735, 0.1238], ["H", "2i", 0.2598, 0.5741, 0.3932], ["H", "2i", 0.2946, 0.017, 0.6943], ["H", "2i", 0.2548, 0.6546, 0.0536], ["H", "2i", 0.2809, 0.349, 0.1852], ["H", "2i", 0.2618, 0.0626, 0.5705], ["H", "2i", 0.3371, 0.9202, 0.4121], ["H", "2i", 0.2951, 0.6456, 0.621], ["H", "2i", 0.4345, 0.6452, 0.8055]], "relaxed_in": "r²SCAN+rVV10", "starting_structure": "a measured one from the Crystallography Open Database"}, "values": {"sites": {"Co1": {"Vzz_1e21_V_per_m2": 9.55, "asymmetry": 0.94, "Vzz_axis": "at 59° to its shortest bond (to O)", "isotope": "59Co", "quadrupole_coupling_size_MHz": 97.0, "highest_NQR_line_MHz": 18.8}, "Co2": {"Vzz_1e21_V_per_m2": 9.82, "asymmetry": 0.9, "Vzz_axis": "at 57° to its shortest bond (to O)", "isotope": "59Co", "quadrupole_coupling_size_MHz": 99.8, "highest_NQR_line_MHz": 19.5}, "C1": {"Vzz_1e21_V_per_m2": 3.18, "asymmetry": 0.11}, "C2": {"Vzz_1e21_V_per_m2": 3.12, "asymmetry": 0.03}, "C3": {"Vzz_1e21_V_per_m2": 3.45, "asymmetry": 0.6}, "C4": {"Vzz_1e21_V_per_m2": 3.35, "asymmetry": 0.21}, "C5": {"Vzz_1e21_V_per_m2": -3.54, "asymmetry": 0.6}, "C6": {"Vzz_1e21_V_per_m2": 3.06, "asymmetry": 0.22}, "C7": {"Vzz_1e21_V_per_m2": -3.6, "asymmetry": 0.67}, "C8": {"Vzz_1e21_V_per_m2": 3.21, "asymmetry": 0.13}, "C9": {"Vzz_1e21_V_per_m2": 3.27, "asymmetry": 0.15}, "C10": {"Vzz_1e21_V_per_m2": 2.99, "asymmetry": 0.15}, "C11": {"Vzz_1e21_V_per_m2": 3.88, "asymmetry": 0.13}, "C12": {"Vzz_1e21_V_per_m2": 4.34, "asymmetry": 0.34}, "C13": {"Vzz_1e21_V_per_m2": 2.32, "asymmetry": 0.8}, "O1": {"Vzz_1e21_V_per_m2": -11.9, "asymmetry": 0.67, "isotope": "17O", "quadrupole_coupling_size_MHz": 7.37, "highest_NQR_line_MHz": 2.06}, "O2": {"Vzz_1e21_V_per_m2": -13.7, "asymmetry": 0.37, "isotope": "17O", "quadrupole_coupling_size_MHz": 8.47, "highest_NQR_line_MHz": 2.48}, "O3": {"Vzz_1e21_V_per_m2": -12.1, "asymmetry": 0.65, "isotope": "17O", "quadrupole_coupling_size_MHz": 7.51, "highest_NQR_line_MHz": 2.11}, "N1": {"Vzz_1e21_V_per_m2": 2.03, "asymmetry": 0.98, "isotope": "14N", "quadrupole_coupling_size_MHz": 1.0, "highest_NQR_line_MHz": 0.998}, "N2": {"Vzz_1e21_V_per_m2": -7.94, "asymmetry": 0.12, "isotope": "14N", "quadrupole_coupling_size_MHz": 3.92, "highest_NQR_line_MHz": 3.06}, "N3": {"Vzz_1e21_V_per_m2": -1.0, "asymmetry": 0.21, "isotope": "14N", "quadrupole_coupling_size_MHz": 0.492, "highest_NQR_line_MHz": 0.395}, "N4": {"Vzz_1e21_V_per_m2": 5.89, "asymmetry": 0.12, "isotope": "14N", "quadrupole_coupling_size_MHz": 2.91, "highest_NQR_line_MHz": 2.27}, "N5": {"Vzz_1e21_V_per_m2": 6.7, "asymmetry": 0.1, "isotope": "14N", "quadrupole_coupling_size_MHz": 3.31, "highest_NQR_line_MHz": 2.57}, "N6": {"Vzz_1e21_V_per_m2": -0.95, "asymmetry": 0.13, "isotope": "14N", "quadrupole_coupling_size_MHz": 0.471, "highest_NQR_line_MHz": 0.368}, "N7": {"Vzz_1e21_V_per_m2": -1.63, "asymmetry": 0.4, "isotope": "14N", "quadrupole_coupling_size_MHz": 0.808, "highest_NQR_line_MHz": 0.686}, "N8": {"Vzz_1e21_V_per_m2": -1.76, "asymmetry": 0.04, "isotope": "14N", "quadrupole_coupling_size_MHz": 0.87, "highest_NQR_line_MHz": 0.661}, "H1": {"Vzz_1e21_V_per_m2": 2.81, "asymmetry": 0.04, "isotope": "2H", "quadrupole_coupling_size_MHz": 0.194, "highest_NQR_line_MHz": 0.148}, "H2": {"Vzz_1e21_V_per_m2": 2.7, "asymmetry": 0.07, "isotope": "2H", "quadrupole_coupling_size_MHz": 0.187, "highest_NQR_line_MHz": 0.143}, "H3": {"Vzz_1e21_V_per_m2": 2.69, "asymmetry": 0.07, "isotope": "2H", "quadrupole_coupling_size_MHz": 0.186, "highest_NQR_line_MHz": 0.143}, "H4": {"Vzz_1e21_V_per_m2": 2.83, "asymmetry": 0.02, "isotope": "2H", "quadrupole_coupling_size_MHz": 0.195, "highest_NQR_line_MHz": 0.148}, "H5": {"Vzz_1e21_V_per_m2": 2.69, "asymmetry": 0.07, "isotope": "2H", "quadrupole_coupling_size_MHz": 0.186, "highest_NQR_line_MHz": 0.143}, "H6": {"Vzz_1e21_V_per_m2": 2.73, "asymmetry": 0.07, "isotope": "2H", "quadrupole_coupling_size_MHz": 0.189, "highest_NQR_line_MHz": 0.145}, "H7": {"Vzz_1e21_V_per_m2": 2.63, "asymmetry": 0.1, "isotope": "2H", "quadrupole_coupling_size_MHz": 0.182, "highest_NQR_line_MHz": 0.141}, "H8": {"Vzz_1e21_V_per_m2": 2.71, "asymmetry": 0.09, "isotope": "2H", "quadrupole_coupling_size_MHz": 0.187, "highest_NQR_line_MHz": 0.145}, "H9": {"Vzz_1e21_V_per_m2": 2.68, "asymmetry": 0.08, "isotope": "2H", "quadrupole_coupling_size_MHz": 0.185, "highest_NQR_line_MHz": 0.143}, "H10": {"Vzz_1e21_V_per_m2": 2.82, "asymmetry": 0.04, "isotope": "2H", "quadrupole_coupling_size_MHz": 0.195, "highest_NQR_line_MHz": 0.148}, "H11": {"Vzz_1e21_V_per_m2": 2.69, "asymmetry": 0.1, "isotope": "2H", "quadrupole_coupling_size_MHz": 0.186, "highest_NQR_line_MHz": 0.144}, "H12": {"Vzz_1e21_V_per_m2": 2.74, "asymmetry": 0.08, "isotope": "2H", "quadrupole_coupling_size_MHz": 0.189, "highest_NQR_line_MHz": 0.145}, "H13": {"Vzz_1e21_V_per_m2": 2.49, "asymmetry": 0.08, "isotope": "2H", "quadrupole_coupling_size_MHz": 0.172, "highest_NQR_line_MHz": 0.133}, "H14": {"Vzz_1e21_V_per_m2": 2.86, "asymmetry": 0.08, "isotope": "2H", "quadrupole_coupling_size_MHz": 0.198, "highest_NQR_line_MHz": 0.152}, "H15": {"Vzz_1e21_V_per_m2": 2.61, "asymmetry": 0.08, "isotope": "2H", "quadrupole_coupling_size_MHz": 0.181, "highest_NQR_line_MHz": 0.139}}}, "ground_state": {"method": "r²SCAN+rVV10", "program": "dft", "energy_above_hull_meV_per_atom": 272, "magnetic_order": "ferromagnetic", "kind_of_order_is_decided_in_this_method": false}, "notes_on_the_results": {"notes": ["By Löwdin's projections, Co1's d orbitals hold 7.28 electrons, and dxy + dx²−y² − (dxz + dyz)/2 − dz² is 0.00, with z along the axis of Vzz; Co2's d orbitals hold 7.28 electrons, and dxy + dx²−y² − (dxz + dyz)/2 − dz² is +0.36, with z along the axis of Vzz. These counts move charge from anions to cations, so they compare only between sites with like neighbours, and to about 0.03 electron. A positive imbalance makes Vzz more positive, but uneven p orbitals, which aren't counted, often outweigh it.", "Where the asymmetry is near 1, Vzz's sign and axis say little.", "The remaining notes are on the crystal's structure and ground state.", "Its volume ends 7% smaller than in the measured structure from which it began. The calculation leaves out thermal and zero-point expansion.", "The magnetic order is undecided, since the lowest states are too close to rank with confidence."]}, "run_times": {"this_property": ["r²SCAN+rVV10 single point with electric field gradients (80 atoms, 60 k-points, spin-polarised): 4.0 min on 32 vCPUs (AMD EPYC).", "r²SCAN+rVV10 single point with electric field gradients (80 atoms, 60 k-points, spin-polarised): 4.8 min on 16 vCPUs (AMD EPYC).", "r²SCAN+rVV10 single point (80 atoms, 60 k-points, spin-polarised): 4.8 min on 32 vCPUs (AMD EPYC).", "Together these used 6.0 vCPU-hours."]}}